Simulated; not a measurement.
{"fragment": "cyclo[C(CHCH3)CHCHCHCHCH]", "formula": "C8H9", "face": "Mo(321)", "about": "Part of a network of reactions for the thermal atomic layer deposition of Mo on itself. The slab was cut from the crystal at rev-vdW-DF2's lattice (a = 3.149 Å), and is 8.2 Å thick, with its lowest 45% of atoms held. It has narrow (110) terraces, between close-packed steps. In rev-vdW-DF2's tests of this slab with Cl, CO and an adatom, a finer k-mesh than the energies' moved an energy of adsorption by up to 0.02 eV (0.9%), a wider cell (where the site was the same) by 0.010 eV (0.5%), and more held layers by 0.007 eV (0.4%), where the percentages are of those energies' mean size.", "method": "Plane-wave PAW DFT. rev-vdW-DF2 made the structures and vibrations, from starts that learned potentials proposed, and r²SCAN+rVV10, optB88-vdW and RPBE are single points on those structures. optB88-vdW is close kin to rev-vdW-DF2, so their agreement shows little, and RPBE has no dispersion, so it binds large fragments too weakly. A star marks what is adsorbed. Each fragment is alone in its cell on a clean face, where a film that grows is crowded and rough. Energies are electronic, with no zero-point energy unless they say so. The slab is Mo66, with its lowest 30 atoms held, in a cell of 1.11 nm² by 25 Å, with a dipole correction. Its k-mesh is 2×2 shifted for structures and 3×3 for energies, which are extrapolated from a Gaussian smearing of 0.2 eV. Each energy had a search for lower electronic states. rev-vdW-DF2's also tested for a magnet, and the other methods have spin only where it found one. Free molecules and solids were relaxed in rev-vdW-DF2 too, in cells and meshes of their own, and each method has one cutoff for them and the slab. Atoms count as bonded within 1.22 times the sum of their covalent radii plus 0.1 Å, and hollows of different stacking aren't told apart. Wavenumbers are with the slab held still, so by the reduced mass the stretch of a bond to one of its atoms is too low, by up to about half where that atom is much the lighter.", "search": "The learned potential PET-MAD relaxed 112 starts, which were made by docking it at random sites. It then tried 96 changes to the lowest. Another learned potential relaxed 144 more starts. DFT relaxed 5 of the proposed structures.", "known_errors": ["Against 9 binding energies of H, O and small molecules on Ru, Rh and Ir, derived from measurements, the mean absolute error was 0.33 eV (29% of the mean size) in rev-vdW-DF2, 0.49 (43%) in r²SCAN+rVV10, 0.33 (29%) in optB88-vdW and 0.29 (25%) in RPBE. In rev-vdW-DF2, all of them were too strong. RPBE's error is mostly that of NH₃ and two alkanes, which it binds too weakly or not at all. In rev-vdW-DF2, 7 differences between them of over 0.2 eV (0.61 on average) were 25% off, and 100% had the right sign. So rev-vdW-DF2 missed our pass mark (0.2 eV and 25%, with differences under 50% off and 85% right in sign). Trends between faces are barely tested. No measured case had a halogen, a precursor or a large ligand, or was on Mo or a compound.", "A random 75 early fragments were searched again, about three times as hard and from another seed. In rev-vdW-DF2 that found a state over 0.1 eV lower (3% of a mean formation energy) in 6 of them, by at most 0.8 eV. The larger ones among them had had about 50 to 65 starts on PET-MAD, where later ones have 112."], "first_starts_that_became_something_else_on_PET-MAD": {"cyclo[C(CHCH3)CCHCHCHCH]* + H*": 3, "CH3CHC(CH)CHCHCHCH*": 1}, "formation_energy_eV": {"reaction": "8 CH4(g) → cyclo[C(CHCH3)CHCHCHCHCH]* + 11.5 H2(g)", "rev-vdW-DF2": 4.71, "r²SCAN+rVV10": 5.39, "optB88-vdW": 4.83, "RPBE": 7.53, "range": "2.82 eV, 50% of their mean size (0.68 eV without RPBE)", "signs": "agree"}, "in_rev-vdW-DF2": {"bonded": "C to 2 Mo (×3); C to 1 Mo (×4)", "bonds_to_the_slab_Å": {"C5–Mo(s)": [2.32, 2.43], "C7–Mo(s)": [2.18], "C8–Mo(s)": [2.51, 2.6], "C10–Mo(s)": [2.22], "C12–Mo(s)": [2.61, 2.64], "C14–Mo(s)": [2.28], "C16–Mo(s)": [2.52]}, "own_bonds_Å": {"C1–C5": 1.52, "C5–C7": 1.47, "C7–C8": 1.45, "C8–C10": 1.44, "C10–C12": 1.45, "C12–C14": 1.45, "C7–C16": 1.46, "C14–C16": 1.43}, "bader_charge_e": -1.14, "bader_charges_e": {"C1": 0.02, "C5": -0.3, "C7": -0.14, "C8": -0.18, "C10": -0.19, "C12": -0.21, "C14": -0.16, "C16": -0.17}, "work_function_eV": {"clean": 4.45, "with_it": 3.88}, "d_band_centre_of_the_bonded_atoms_when_clean_eV": -0.17, "largest_move_of_a_slab_atom_Å": 0.12, "wavenumbers_cm-1": "82 85 115 161 192 209 242 254 274 371 409 474 513 542 555 634 660 674 713 811 820 841 873 900 937 965 972 1031 1055 1085 1088 1148 1243 1279 1312 1324 1358 1365 1377 1415 1429 1432 2736 2902 2904 2962 2966 2996 3052 3054 3077", "poses_and_their_eV_above_it_on_the_structures_mesh": [["C to 2 Mo (×3); C to 1 Mo (×4)", 0.0], ["C to 1 Mo (×4); H to 1 Mo; C to 2 Mo (×4)", 0.1], ["C to 2 Mo (×4); C to 1 Mo (×3)", 0.36], ["C to 2 Mo (×5); C to 1 Mo (×2)", 0.48], ["C to 1 Mo (×4); C to 2 Mo (×3)", 0.5]], "structure_Å": "C1 0.00 0.00 2.81; H2 -0.35 1.01 2.54; H3 1.07 -0.02 2.57; H4 -0.12 -0.13 3.90; C5 -0.76 -1.06 2.03; H6 -1.87 -0.98 2.16; C7 -0.35 -2.47 2.08; C8 1.04 -2.86 2.22; H9 1.72 -2.16 2.71; C10 1.45 -4.24 2.13; H11 2.28 -4.60 2.73; C12 0.50 -5.18 1.56; H13 0.74 -6.26 1.66; C14 -0.91 -4.85 1.52; H15 -1.65 -5.64 1.60; C16 -1.30 -3.48 1.64; H17 -2.37 -3.26 1.76; Mo(s) -1.75 -0.01 0.08; Mo(s) 0.21 -1.85 0.07; Mo(s) 2.18 -3.78 0.08; Mo(s) 1.25 -6.20 -0.72; Mo(s) -0.75 -4.29 -0.68"}, "run_times": ["a search for a fragment's poses with the learned potential PET-MAD (83 atoms): 437 s on 16 vCPUs (AMD EPYC).", "relaxations with a learned potential, and not DFT (83 atoms): 23 s on one shared H100.", "rev-vdW-DF2 relaxation of a slab, 6 runs (66 to 83 atoms): 29 to 542 s each on 16 vCPUs (AMD EPYC, Intel Xeon).", "rev-vdW-DF2 single point on a slab, with a search for lower electronic states, 3 runs (66 to 83 atoms): 16 to 319 s each on 16 vCPUs (AMD EPYC).", "r²SCAN+rVV10 single point on a slab, with a search for lower electronic states, 2 runs (66 to 83 atoms): 117 to 573 s each on 16 vCPUs (AMD EPYC, Intel Xeon).", "optB88-vdW single point on a slab, with a search for lower electronic states, 2 runs (66 to 83 atoms): 36 to 48 s each on 16 vCPUs (AMD EPYC).", "RPBE single point on a slab, with a search for lower electronic states, 2 runs (66 to 83 atoms): 34 to 93 s each on 16 vCPUs (AMD EPYC, Intel Xeon).", "rev-vdW-DF2 force constants of an adsorbate by finite differences in the DFT code, 3 runs (83 atoms): 421 to 2,740 s each on 16 vCPUs (AMD EPYC, Intel Xeon)."]}